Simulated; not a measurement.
{"formula": "KAu(IO3)4", "space_group": "C2", "property": "orbital make-up of the electronic states", "method": {"name": "r²SCAN, with Löwdin's projections of the states", "program": "our DFT code", "known_error": "In our tests on 61 crystals, our DFT code and VASP agreed within 0.05 eV on a centre and 1 point on a share nine times in ten, but another choice of orbitals often changes a share by 10 to 60% of itself, and typically moves a centre by 0.1 eV, or by 0.3 for an early metal's d and 0.7 for a metal's p."}, "notes": ["Our DFT code projects the states on free atoms' orbitals, made orthogonal by Löwdin's method, and our own script averages over energy, so counts and shares are approximate.", "A shell's centre is the mean energy of the middle 80% of its filled states, over all its element's atoms, and its marks are the means around their 10% and 90% points. Its count includes its share of the bonds, so a formally empty shell has one too.", "What a shell has below the lowest energy that is counted, as in the 2s bands of N, O and F, is left out, so its count can be short.", "Energies are from the valence-band top, and states are counted down to −12 eV, or −17 for K 3p. A shell may have gaps between its marks, so its centre is a mean and needn't be a level. Weight in a distant band can pull a mark far out, and the centre too.", "The shares of the highest filled and the lowest empty state are means over any states that are degenerate with them. Those within 0.3 eV can differ, since a flatter band nearby can outweigh that state.", "The rest of the states lies in shells that aren't named, such as most elements' outer s, or in no orbital, as between the atoms. Most metals' empty p shells aren't projected on, so their neighbours' counts and shares take in part of that weight.", "These states are calculated without spin–orbit coupling, which would split Au 5d and I 5p.", "The remaining notes are on the crystal's structure and ground state.", "In our tests on compounds of Rh, Ir, Pd, Pt or Au with oxygen or a halogen, the gap in r²SCAN was typically 30 to 50% narrower than HSE06's, which may itself be too wide."], "values": {"filled_shells": {"K 3p": {"electrons_per_atom": 6.0, "centre_eV": -10.87, "lower_mark_eV": -11.0, "upper_mark_eV": -10.6}, "Au 5d": {"electrons_per_atom": 8.8, "centre_eV": -3.34, "lower_mark_eV": -6.2, "upper_mark_eV": -0.8}, "I 5p": {"electrons_per_atom": 2.3, "centre_eV": -4.84, "lower_mark_eV": -7.6, "upper_mark_eV": -1.9}, "O 2p": {"electrons_per_atom": 4.9, "centre_eV": -2.22, "lower_mark_eV": -5.8, "upper_mark_eV": -0.4}}, "shares_within_0.3_eV_of_the_valence_band_top_percent": {"O 2p": 80, "Au 5d": 9, "I 5p": 4, "the rest": 6}, "shares_within_0.3_eV_of_the_conduction_band_bottom_percent": {"O 2p": 46, "Au 5d": 35, "I 5p": 9, "the rest": 9}, "shares_of_the_highest_filled_state_percent": {"O 2p": 79, "Au 5d": 16, "I 5p": 2, "the rest": 4}, "shares_of_the_lowest_empty_state_percent": {"O 2p": 44, "Au 5d": 35, "I 5p": 11, "the rest": 10}}, "structure": {"cell": {"a": 13.477, "b": 5.485, "c": 8.373, "beta": 108.96}, "sites": [["K", "2a", 0, -0.008, 0], ["Au", "2b", 0, 0.8187, 0.5], ["I", "4c", 0.1533, 0.506, 0.3423], ["I", "4c", 0.1786, 0.5553, 0.8341], ["O", "4c", 0.0263, 0.4297, 0.1983], ["O", "4c", 0.1029, 0.8366, 0.7308], ["O", "4c", 0.1177, 0.82, 0.4043], ["O", "4c", 0.15, 0.3466, 0.5291], ["O", "4c", 0.1984, 0.1473, 0.1888], ["O", "4c", 0.1962, 0.6819, 0.0409]], "relaxed_in": "r²SCAN", "starting_structure": "a calculated one from the Materials Project"}, "ground_state": {"method": "r²SCAN", "program": "our DFT code", "energy_above_hull_meV_per_atom": 0, "magnetic_order": "none"}, "notes_on_the_results": {"notes": ["The highest energy at which K 3p holds most of the states is −10.74 eV, with no empty range between that and the next filled states."]}, "run_times": {"this_property": ["Our DFT code, r²SCAN single point with density of states (18 atoms, 100 k-points, 847-point k-mesh for the density of states): 68 s on 16 vCPUs (AMD EPYC)."]}}